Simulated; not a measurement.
{"formula": "K3LiHf2S6", "space_group": "C2/m", "property": "Bader charges", "method": {"name": "r²SCAN, with Bader's analysis of the density", "program": "our DFT code", "known_error": "In our tests on over 100 crystals, our DFT code's and VASP's mean charges of an element differed by 0.01 e in the median, and by about 0.3 e at most, in perchlorates, where our DFT code's match a calculation with all the electrons."}, "notes": ["A Bader charge is not an oxidation state: in a salt it's usually smaller, and in an alloy it also counts how the atoms share the space.", "Our own script averages the atoms' charges, and gives any maximum of the density on a bond between two like atoms of a non-metal or metalloid to those atoms.", "The values leave out spin–orbit coupling.", "The remaining notes are on the crystal's structure and ground state.", "The gap in r²SCAN is typically 20 to 30% too narrow, by our tests."], "values": {"mean_charges_e": {"K": 0.8, "Li": 0.91, "Hf": 2.29, "S": -1.32}, "mean_basin_volumes_Å3": {"K": 20.3, "Li": 4.0, "Hf": 12.4, "S": 31.1}}, "structure": {"cell": {"a": 6.633, "b": 11.504, "c": 7.565, "beta": 106.9}, "sites": [["K", "2a", 0, 0, 0], ["K", "4g", 0, 0.3415, 0], ["Li", "2d", 0, 0.5, 0.5], ["Hf", "4h", 0, 0.1675, 0.5], ["S", "4i", 0.212, 0, 0.6915], ["S", "8j", 0.2423, 0.3228, 0.6957]], "relaxed_in": "r²SCAN", "starting_structure": "a calculated one from the Alexandria database"}, "ground_state": {"method": "r²SCAN", "program": "our DFT code", "energy_above_hull_meV_per_atom": 0, "magnetic_order": "none"}, "run_times": {"this_property": ["Our DFT code, r²SCAN single point with Bader charges (12 atoms, 180 k-points): 17 s on 16 vCPUs (Intel Xeon)."]}}